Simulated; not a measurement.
{"formula": "C32H32N2", "space_group": "P-1", "property": "relaxed structure and formation energy", "method": {"name": "r²SCAN+rVV10", "program": "dft", "known_error": "On molecular and organic crystals with hydrogen in our tests, none with a Hubbard U, it put 14 formation energies 0.1 eV per atom below their measured enthalpies, and made volumes 5% too small, on average. Its competing phases and elements may have used any of our builds. Put on one zero, their energies agreed within 0.13 meV per atom in nine of ten, but about one magnetic run in fifty ended in another state."}, "notes": ["The hull is built from a list of measured and predicted phases of these elements, in the same method. Most of those were relaxed by a learned potential and then loosely by DFT, which in a few left the potential's cell as it was.", "The formation energy leaves out zero-point energy, which matters with so much hydrogen.", "The cohesive energy is relative to free atoms, and not to free molecules.", "An organic compound can lie far above the hull and still keep, since its bonds change only over high barriers.", "The groups are judged by their atoms' distances, and leave out bonds to metals.", "A label such as C1 counts that element's sites, in the structure's order.", "The formation energy is relative to graphite, H₂ molecules and N₂ molecules.", "Our list of phases has no other structure of this formula, so none was compared.", "In a crystal of molecules, the gap in r²SCAN+rVV10 was typically 35 to 45% narrower than by G₀W₀ in our tests."], "values": {"formation_energy_eV_per_atom": -0.036, "energy_above_hull_meV_per_atom": 135, "cohesive_energy_eV_per_atom": 5.05, "band_gap_eV": 2.55, "gap_is_direct": false, "least_direct_gap_eV": 2.59, "density_g_per_cm3": 1.33, "volume_Å3_per_atom": 8.39, "magnetic_order": "none", "covalent_groups_of_non_metals_per_formula_unit": {"C32H32N2": 1}, "dimensions_of_bonding": 0, "is_polar": false, "nearest_neighbours_Å": {"C–H": 1.08, "C–C": 1.38, "C–N": 1.38}, "neighbours": {"C1, C4 and C13": "3 C at 1.39 to 1.51 Å", "C2": "1 N at 1.38 Å and 2 C at 1.40 and 1.41 Å", "C3 and C8": "2 H at 1.09 to 1.10 Å (106 to 107° apart), 1 N at 1.44 to 1.46 Å and 1 C at 1.51 to 1.52 Å (N–C–C 110 to 117°)", "C5, C6, C7, C9, C11, C14, C15 and C16": "1 H at 1.08 to 1.09 Å and 2 C at 1.38 to 1.40 Å (C–C–C 120 to 124°)", "C10 and C12": "2 H at 1.09 to 1.10 Å (106 to 108° apart) and 2 C at 1.51 to 1.52 Å (C–C–C 110 to 111°)", "H1, H2, H3, H4, H5, H6, H7, H8, H9, H10, H11, H12, H13, H14, H15 and H16": "1 C at 1.08 to 1.10 Å", "N": "3 C (1 at 1.38, 1 at 1.44 and 1 at 1.46 Å)"}, "lowest_mixture_of_other_formulas": [{"formula": "CH4", "space_group": "I-43m", "share_of_atoms": 0.492, "formation_energy_eV_per_atom": -0.258, "structure_is_from": "the Materials Project"}, {"formula": "C", "share_of_atoms": 0.386}, {"formula": "NH3", "space_group": "P2_13", "share_of_atoms": 0.121, "formation_energy_eV_per_atom": -0.365, "structure_is_from": "the Materials Project"}], "energy_above_that_mixture_meV_per_atom": 135}, "structure": {"cell": {"a": 7.4, "b": 7.365, "c": 11.28, "alpha": 89.38, "beta": 101.69, "gamma": 112.68}, "sites": [["C", "2i", 0.0048, 0.0777, 0.0425], ["C", "2i", 0.0168, 0.3761, 0.2076], ["C", "2i", 0.1146, 0.3837, 0.7385], ["C", "2i", 0.1352, 0.6907, 0.8994], ["C", "2i", 0.1389, 0.8383, 0.9763], ["C", "2i", 0.1577, 0.1517, 0.1469], ["C", "2i", 0.1639, 0.2963, 0.2268], ["C", "2i", 0.1696, 0.5717, 0.4025], ["C", "2i", 0.2463, 0.002, 0.6183], ["C", "2i", 0.2923, 0.6046, 0.9277], ["C", "2i", 0.2844, 0.0784, 0.5083], ["C", "2i", 0.3176, 0.5206, 0.8122], ["C", "2i", 0.3756, 0.7159, 0.392], ["C", "2i", 0.3963, 0.069, 0.7232], ["C", "2i", 0.4155, 0.7902, 0.2822], ["C", "2i", 0.4723, 0.219, 0.5037], ["H", "2i", 0.0487, 0.2546, 0.7893], ["H", "2i", 0.1316, 0.3282, 0.6537], ["H", "2i", 0.1171, 0.6403, 0.4663], ["H", "2i", 0.1008, 0.8909, 0.6232], ["H", "2i", 0.1837, 0.4411, 0.4447], ["H", "2i", 0.1694, 0.0258, 0.4256], ["H", "2i", 0.2635, 0.8918, 0.0541], ["H", "2i", 0.2763, 0.097, 0.168], ["H", "2i", 0.2479, 0.4867, 0.9894], ["H", "2i", 0.2871, 0.3505, 0.3048], ["H", "2i", 0.2979, 0.736, 0.2009], ["H", "2i", 0.4164, 0.441, 0.833], ["H", "2i", 0.3857, 0.6412, 0.7571], ["H", "2i", 0.365, 0.0116, 0.8091], ["H", "2i", 0.4351, 0.7173, 0.9759], ["H", "2i", 0.5049, 0.2744, 0.4175], ["N", "2i", 0.0174, 0.5107, 0.2921]], "relaxed_in": "r²SCAN+rVV10", "before_relaxation": {"source": "a measured one from the Crystallography Open Database", "space_group": "P-1", "cell": {"a": 7.577, "b": 7.621, "c": 11.472, "alpha": 90.96, "beta": 101.15, "gamma": 112.38}, "sites": [["C", "2i", 0.0041, 0.0761, 0.0435], ["C", "2i", 0.021, 0.3716, 0.2068], ["C", "2i", 0.1075, 0.3961, 0.7364], ["C", "2i", 0.1322, 0.7001, 0.8959], ["C", "2i", 0.1362, 0.8435, 0.9728], ["C", "2i", 0.1539, 0.1523, 0.1442], ["C", "2i", 0.1624, 0.2937, 0.2232], ["C", "2i", 0.1757, 0.5734, 0.3978], ["C", "2i", 0.2582, 0.0204, 0.6252], ["C", "2i", 0.2869, 0.6186, 0.9207], ["C", "2i", 0.2931, 0.0934, 0.5188], ["C", "2i", 0.2976, 0.5121, 0.8145], ["C", "2i", 0.3726, 0.7134, 0.3864], ["C", "2i", 0.4082, 0.0828, 0.7273], ["C", "2i", 0.4113, 0.7839, 0.2798], ["C", "2i", 0.475, 0.2235, 0.5144], ["H", "2i", 0.0455, 0.2819, 0.7738], ["H", "2i", 0.1297, 0.3564, 0.6616], ["H", "2i", 0.1305, 0.6306, 0.4557], ["H", "2i", 0.1357, 0.9304, 0.6288], ["H", "2i", 0.1916, 0.4622, 0.43], ["H", "2i", 0.1935, 0.0544, 0.4505], ["H", "2i", 0.2384, 0.8896, 0.0396], ["H", "2i", 0.2523, 0.1057, 0.1585], ["H", "2i", 0.2605, 0.5337, 0.983], ["H", "2i", 0.2653, 0.3389, 0.2897], ["H", "2i", 0.3127, 0.7402, 0.211], ["H", "2i", 0.3643, 0.4291, 0.8415], ["H", "2i", 0.3763, 0.6027, 0.7679], ["H", "2i", 0.3865, 0.0349, 0.7996], ["H", "2i", 0.413, 0.7219, 0.9505], ["H", "2i", 0.4968, 0.2711, 0.4421], ["N", "2i", 0.0228, 0.5088, 0.2889]]}}, "measured": ["Measured at an unlisted temperature: a = 7.577 Å, b = 7.621 Å, c = 11.472 Å, α = 90.96°, β = 101.15° and γ = 112.38° (Journal of Organic Chemistry, 2013; COD 4028262). The relaxed volume is 7.4% smaller. In the measured cell, the relaxed fractional coordinates put every atom but H within 0.16 Å of its measured place, and every H within 0.41 Å. A measured place of H is often rough, above all where it was found with X-rays, which hardly see H and put it too near the atom that it is bonded to."], "notes_on_the_results": {"notes": ["DFT reaches this structure both by itself and after a learned potential has taken the relaxation's first steps. No distortion of lower symmetry was looked for, except any that an order of spins or orbitals brings, so the crystal may be unstable against one.", "Its volume ends 7% smaller than in the measured structure from which it began. The calculation leaves out thermal and zero-point expansion.", "The strongest bonds, judged by their lengths, form separate C₃₂H₃₂N₂ groups, and the shortest contact between those is H–H at 2.03 Å. Between atoms other than H it is C–C at 3.34 Å.", "No moments survive from a start with parallel spins.", "The band gap is indirect, from the zone-boundary point k = (0, 0.5, −0.5) to the zone-boundary point k = (0.5, −0.5, 0). The least direct gap lies at the zone-boundary point k = (0.5, −0.5, 0). Here k is in the reciprocal axes of the conventional cell."]}, "run_times": {"relaxation_and_ground_state": ["The learned potential PET-MAD, first guess at the structure, which DFT may not use (66 atoms): 34 s on 4 vCPUs (AMD EPYC).", "r²SCAN+rVV10 single point, 2 runs (66 atoms, 18 k-points, spin-polarised): 14 s each on 16 vCPUs (Intel Xeon).", "r²SCAN+rVV10 relaxation, 5 runs (66 atoms): from 10 s (18 k-points, 2 steps) to 27 s (75 k-points, 2 steps) on 16 vCPUs (AMD EPYC), summing to 97 s.", "r²SCAN+rVV10 single point with band energies, 2 runs (66 atoms, 18 k-points): 15 s (bands at 45 k-points) and 25 s (bands at 96 k-points) on 16 vCPUs (AMD EPYC).", "Together these used 46 vCPU-minutes."]}}